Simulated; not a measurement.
{"formula": "Ti2BN", "space_group": "Cmcm", "property": "surface energy and work function", "of": {"face": "(0 1 0)", "terminations": ["TiN, with TiN at 2.03 Å beneath it as cut", "Ti, with B at 0.75 Å beneath it as cut"]}, "method": {"name": "r²SCAN on a slab", "program": "dft", "known_error": "In our r²SCAN tests, work functions were 0.2 eV too low on average and up to 0.7 (37 faces of 16 crystals), and five elements' mean surface energies within 21% of measurement; compounds' are untested."}, "notes": ["The surface stress is rough: in our test on one face of a metal, it went from 0.8 to 1.9 N/m with the mesh and the thickness.", "The slab's two sides differ, so its energy and stress are their means, and any pair of numbers is in the order of the terminations.", "The slab is bare and stoichiometric. A learned potential (PET-OMat) chose its cut and starting positions, from which r²SCAN relaxed it, with its middle held. A reconstruction may have been missed, and no other thickness was tried."], "values": {"mean_surface_energy_J_per_m2": 2.01, "work_function_eV": [2.68, 3.68], "mean_tensile_surface_stress_averaged_over_directions_N_per_m": 4.4, "outer_atoms_move_out_from_slab_middle_A": [{"N": 0.0, "Ti": -0.07}, {"Ti": -0.02}]}, "structure": {"cell": {"a": 3.137, "b": 17.101, "c": 3.01}, "sites": [["Ti", "4c", 0, 0.072, 0.25], ["Ti", "4c", 0, 0.3078, 0.25], ["B", "4c", 0, 0.4721, 0.25], ["N", "4c", 0, 0.1891, 0.25]], "relaxed_in": "r²SCAN", "starting_structure": "a calculated one from the Alexandria database", "slab": {"atoms": 16, "thickness_A": 17.1, "surface_cell": {"a": 3.01, "b": 3.14, "gamma": 90.0}}}, "ground_state": {"method": "r²SCAN", "program": "dft", "energy_above_hull_meV_per_atom": 19, "magnetic_order": "none"}, "notes_on_the_results": {"notes": ["The cut breaks 42.4 Ti–Ti (2.99 Å) and 10.6 Ti–N (2.00 Å) bonds per nm², besides 10.6 Ti–B (2.81 Å) contacts, for the two new faces together."]}, "run_times": {"this_property": ["The learned potential PET-OMat, first guess at the structure, which DFT may not use (8 atoms): 10 s on 4 vCPUs (AMD EPYC).", "The learned potential PET-OMat, screening and relaxations of candidate slabs, 3 runs (at most 112 atoms): from 32 s (1 face) to 4.0 min (15 faces) on 16 vCPUs (AMD EPYC), summing to 5.3 min.", "r²SCAN relaxation in a fixed cell (16 atoms, 144 k-points, cell with vacuum, 6 steps): 38 s on 4 vCPUs (Intel Xeon 6975P-C).", "r²SCAN single point, 2 runs: 30 s (16 atoms, 324 k-points, cell with vacuum) and 42 s (8 atoms, 2,592 k-points) on 4 vCPUs.", "r²SCAN relaxation in a fixed cell, 2 runs (32 atoms, 60 k-points, cell with vacuum): 34 s (5 steps) and 39 s (6 steps) on 16 vCPUs (AMD EPYC).", "r²SCAN single point, 4 runs: from 13 s (8 atoms, 2,772 k-points) to 41 s (32 atoms, 126 k-points, cell with vacuum) on 16 vCPUs (AMD EPYC), summing to 96 s.", "Together these used 2.3 vCPU-hours.", "These runs were for 3 cuts of its faces together."]}}